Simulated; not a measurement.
{"formula": "MgZn2(AsO4)2", "space_group": "P2_1/c", "property": "point defect", "of": {"defect": "O vacancy", "site": ["O", "4e", 0.2753, 0.6365, 0.4595]}, "method": {"name": "DD-RSH-CAM supercell at one k-point, with the atoms held where r²SCAN left them after a search in PBEsol, and corrected for its size", "program": "VASP 6.6.1, with our DFT code for the band gap and the permittivities, and pydefect 0.10.1 for the correction", "known_error": "Seven anion vacancies' levels were 0.2 eV from measured ones on average."}, "notes": ["Only the nearest neighbours are listed, so longer bonds may be left out.", "In our tests on nine oxides of Zn, Cd or main-group metals, DD-RSH-CAM's gap was always wider than the measured one, by 0.7 eV on average. So this gap may be too wide, and levels may lie nearer one edge or both than is given.", "The remaining notes are on the crystal's structure and ground state.", "The gap in r²SCAN is typically 20 to 30% too narrow, by our tests."], "caution": "Some of these results are doubtful; see the notes after them.", "values": {"host_band_gap_eV": 7.4, "stable_charges": [2, 0], "further_charges_may_be_stable": true, "transition_levels": [{"charges": "+2/0", "above_valence_band_eV": 4.06, "below_conduction_band_eV": 3.34}]}, "structure": {"cell": {"a": 5.296, "b": 8.401, "c": 8.871, "beta": 119.76}, "sites": [["Mg", "2a", 0, 0, 0], ["Zn", "4e", 0.0175, 0.1388, 0.6127], ["As", "4e", 0.3536, 0.6939, 0.3062], ["O", "4e", 0.1762, 0.6278, 0.7436], ["O", "4e", 0.2132, 0.5668, 0.1357], ["O", "4e", 0.2753, 0.6365, 0.4595], ["O", "4e", 0.2847, 0.1982, 0.1155]], "relaxed_in": "r²SCAN", "starting_structure": "a calculated one from the Materials Project"}, "ground_state": {"method": "r²SCAN", "program": "our DFT code", "energy_above_hull_meV_per_atom": 0, "magnetic_order": "none"}, "notes_on_the_results": {"notes": ["Charges from +2 to 0 were calculated, in a supercell of 78 atoms whose images lie 9.9 Å apart. There, at one mean-value k-point, away from Γ, VASP relaxed ten defect structures with PBEsol, and then, with r²SCAN, the best at each charge that the defect held. A relaxation stops, often at its first step in the second functional, once it is predicted to gain under 4 meV more in the first or 8 meV in the second, and that gain is counted. One that runs out of steps may have up to 50 meV left. The size correction (after Kumagai and Oba) uses a static permittivity of 6.4 to 8.3 by axis. Of three sites it is on the one that is lowest at a charge of +2, by 0.22 and 1.76 eV in PBEsol. Its other charges were started only there, and on another site its levels may differ. Of the four sites that O has, only three were calculated.", "VASP then ran DD-RSH-CAM on three of the defect's structures and on the perfect cell, with the atoms held. Those are the states that were stable in r²SCAN or might become so, and the hybrid hasn't tested any other charge. The valence-band top is the perfect cell's highest level, moved by r²SCAN's step from its k-point to the true top, and the gap of 7.4 eV is DD-RSH-CAM's by our DFT code. DD-RSH-CAM's share of exact exchange falls from 100% at short range to 34% at long range, which is the inverse of the crystal's electronic permittivity, and is half way between at 0.4 Å.", "As the Fermi level rises through the gap, the defect's charge goes from +2 to 0. (+2/0) lies 4.06 eV above the valence-band top and 3.34 eV below the conduction-band bottom. It takes more than one electron at once (negative U), and there the charge +1 lies 0.63 eV higher. No negative state was found to be stable in the gap.", "Counting from the valence-band top, the study from r²SCAN's energies, in HSE06's gap of 4.9 eV, has (+2/0) at 2.18 eV. That puts (+2/0) 2.71 eV below HSE06's conduction-band bottom.", "At a charge of +2, one As atom nearby moves 1.1 Å away from the site, and then has 4 O at 1.67 to 1.84 Å. At a charge of 0, its nearest As (at first 1.68 Å away) moves about 0.35 Å inwards, and its nearest Mg (at first 2.02 Å away) moves about 0.15 Å outwards.", "At a charge of 0, DD-RSH-CAM leaves a force of 2.0 eV/Å, net of any in the perfect cell, on an atom, so that state might gain up to some tenths of an eV by relaxing.", "No run was made at a negative charge, since the search stops where PBEsol shows no level of the defect's own for more electrons, so such a state isn't ruled out."]}, "run_times": {"this_property": ["Our DFT code, r²SCAN DFPT permittivity and Born charges with their ground state (26 atoms, 36 k-points, further k-points of its own for the field's response): 51 s on 4 vCPUs (AMD EPYC).", "Our DFT code, RPA@r²SCAN dielectric matrix at one q-point with its ground state (26 atoms, 2 k-points, 1,429 empty bands, 150 eV screening cutoff): 22 s on 16 vCPUs (AMD EPYC).", "Our DFT code, DD-RSH-CAM single point (26 atoms, 20 k-points): 50 s on 16 vCPUs (AMD EPYC).", "Our DFT code, DD-RSH-CAM's screened stand-in single point with band energies (26 atoms, 20 k-points, bands at 4 k-points): 99 s on 16 vCPUs (AMD EPYC).", "Our DFT code, r²SCAN single point (26 atoms, 36 k-points): 28 s on 4 vCPUs (Intel Xeon).", "Our DFT code, HSE06 single point with band energies (26 atoms, 20 k-points, bands at 4 k-points): 2.4 min on 16 vCPUs (Intel Xeon).", "Our DFT code, r²SCAN single point with band energies (26 atoms, 60 k-points, bands at 4 k-points): 6 s on 16 vCPUs (AMD EPYC).", "Our DFT code, r²SCAN DFPT Γ-point phonons, permittivity and Born charges with their ground state (26 atoms, 36 k-points, further k-points of its own for the field's response): 1.9 min on 16 vCPUs (Intel Xeon).", "pydefect, finite-size charge corrections, 10 runs: 3 s each on 4 vCPUs (AMD EPYC), summing to 30 s.", "Its runs, timed or not, include those on the perfect crystal, and the semilocal search for the defect's structures."]}}